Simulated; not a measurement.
{"formula": "C12H10Br2N2", "space_group": "P2_1/c", "property": "relaxed structure and formation energy", "method": {"name": "r²SCAN+rVV10", "program": "dft", "known_error": "On molecular and organic crystals with hydrogen in our tests, none with a Hubbard U, it put 14 formation energies 0.1 eV per atom below their measured enthalpies, and made volumes 5% too small, on average. Its competing phases and elements may have used any of our builds. Put on one zero, their energies agreed within 0.13 meV per atom in nine of ten, but about one magnetic run in fifty ended in another state."}, "notes": ["The hull is built from a list of measured and predicted phases of these elements, in the same method. Most of those were relaxed by a learned potential and then loosely by DFT, which in a few left the potential's cell as it was.", "The formation energy leaves out zero-point energy, which matters with so much hydrogen.", "The cohesive energy is relative to free atoms, and not to free molecules.", "An organic compound can lie far above the hull and still keep, since its bonds change only over high barriers.", "The groups are judged by their atoms' distances, and leave out bonds to metals.", "A label such as C1 counts that element's sites, in the structure's order.", "The formation energy is relative to graphite, H₂ molecules, N₂ molecules and solid Br₂.", "Our list of phases has no other structure of this formula, so none was compared.", "In a crystal of molecules, the gap in r²SCAN+rVV10 was typically 35 to 45% narrower than by G₀W₀ in our tests."], "structure": {"cell": {"a": 11.955, "b": 4.304, "c": 10.873, "beta": 93.65}, "sites": [["C", "4e", 0.0527, 0.0183, 0.4684], ["C", "4e", 0.0568, 0.2086, 0.3647], ["C", "4e", 0.1565, 0.2676, 0.8071], ["C", "4e", 0.2376, 0.6176, 0.9588], ["C", "4e", 0.2488, 0.065, 0.3543], ["C", "4e", 0.3328, 0.6937, 0.5121], ["H", "4e", 0.0178, 0.667, 0.6682], ["H", "4e", 0.1625, 0.1206, 0.7266], ["H", "4e", 0.3044, 0.4872, 0.5579], ["H", "4e", 0.3283, 0.075, 0.3119], ["H", "4e", 0.3948, 0.6396, 0.4462], ["N", "4e", 0.1421, 0.6392, 0.0153], ["Br", "4e", 0.4189, 0.5738, 0.1454]], "relaxed_in": "r²SCAN+rVV10", "before_relaxation": {"source": "a measured one from the Crystallography Open Database", "space_group": "P2_1/c", "cell": {"a": 12.01, "b": 4.418, "c": 10.953, "beta": 94.1}, "sites": [["C", "4e", 0.0526, 0.0191, 0.4687], ["C", "4e", 0.0567, 0.2058, 0.3666], ["C", "4e", 0.1563, 0.2702, 0.8102], ["C", "4e", 0.2372, 0.6131, 0.9604], ["C", "4e", 0.2481, 0.0653, 0.3575], ["C", "4e", 0.3327, 0.7041, 0.5147], ["H", "4e", 0.0075, 0.685, 0.6639], ["H", "4e", 0.1616, 0.1438, 0.7406], ["H", "4e", 0.3043, 0.513, 0.5481], ["H", "4e", 0.317, 0.0746, 0.3201], ["H", "4e", 0.3831, 0.652, 0.4502], ["N", "4e", 0.1416, 0.6366, 0.0162], ["Br", "4e", 0.4165, 0.5701, 0.1462]]}}, "values": {"formation_energy_eV_per_atom": -0.012, "energy_above_hull_meV_per_atom": 289, "cohesive_energy_eV_per_atom": 4.95, "band_gap_eV": 3.13, "gap_is_direct": true, "least_direct_gap_eV": 3.13, "density_g_per_cm3": 2.03, "volume_Å3_per_atom": 10.74, "magnetic_order": "none", "covalent_groups_of_non_metals_per_formula_unit": {"C12H10Br2N2": 1}, "dimensions_of_bonding": 0, "is_polar": false, "nearest_neighbours_Å": {"C–H": 1.08, "C–N": 1.33, "C–Br": 1.99}, "neighbours": {"C1 and C4": "1 N at 1.33 to 1.34 Å and 2 C at 1.40 to 1.49 Å", "C2, C3 and C5": "1 H at 1.08 to 1.09 Å and 2 C at 1.39 to 1.40 Å (C–C–C 119°)", "C6": "2 H at 1.08 and 1.09 Å (112° apart), 1 C at 1.49 Å and 1 Br at 1.99 Å (C–C–Br 111°)", "H1, H2, H3, H4 and H5": "1 C at 1.08 to 1.09 Å", "N": "2 C at 1.33 and 1.34 Å (118° apart)", "Br": "1 C at 1.99 Å"}, "lowest_mixture_of_other_formulas": [{"formula": "NH4Br", "space_group": "P-43m", "share_of_atoms": 0.462, "formation_energy_eV_per_atom": -0.6, "structure_is_from": "the Materials Project"}, {"formula": "C", "share_of_atoms": 0.442}, {"formula": "CH4", "space_group": "I-43m", "share_of_atoms": 0.096, "formation_energy_eV_per_atom": -0.258, "structure_is_from": "the Materials Project"}], "energy_above_that_mixture_meV_per_atom": 289}, "measured": ["Measured at 120 K: a = 12.010 Å, b = 4.418 Å, c = 10.953 Å and β = 94.10° (Piyasaengthong et al., Dalton transactions, 2021; COD 7708974). The relaxed volume is 3.7% smaller. In the measured cell, the relaxed fractional coordinates put every atom but H within 0.06 Å of its measured place, and every H within 0.19 Å. A measured place of H is often rough, above all where it was found with X-rays, which hardly see H and put it too near the atom that it is bonded to."], "notes_on_the_results": {"notes": ["DFT reaches this structure both by itself and after a learned potential has taken the relaxation's first steps. No distortion of lower symmetry was looked for, except any that an order of spins or orbitals brings, so the crystal may be unstable against one.", "The strongest bonds, judged by their lengths, form separate C₁₂H₁₀N₂Br₂ groups, and the shortest contact between those is H–N at 2.55 Å. Between atoms other than H it is C–C at 3.33 Å.", "No moments survive from a start with parallel spins.", "The band gap is direct, at the zone-boundary point k = (0.5, 0, 0). Here k is in the reciprocal axes of the conventional cell."]}, "run_times": {"relaxation_and_ground_state": ["The learned potential PET-MAD, first guess at the structure, which DFT may not use (52 atoms): 16 s on 4 vCPUs (Intel Xeon).", "r²SCAN+rVV10 single point, 2 runs (52 atoms, spin-polarised): 11 s (16 k-points) and 12 s (20 k-points) on 16 vCPUs.", "r²SCAN+rVV10 relaxation, 5 runs (52 atoms): from 12 s (20 k-points, 2 steps) to 23 s (16 k-points, 13 steps) on 16 vCPUs (AMD EPYC), summing to 87 s.", "r²SCAN+rVV10 single point with band energies, 4 runs (52 atoms, 20 k-points): from 10 s (bands at 10 k-points) to 25 s (bands at 53 k-points) on 16 vCPUs (AMD EPYC), summing to 59 s.", "Together these used 46 vCPU-minutes."]}}